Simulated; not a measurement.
{"formula": "Sr3P14", "space_group": "P2_1/c", "property": "point defect", "of": {"defect": "Ge on P's site", "site": ["P", "4e", 0.3796, 0.7079, 0.7287]}, "method": {"name": "r²SCAN supercell at one k-point, searched from several starting structures in PBEsol, corrected for its size, and set against HSE06's band edges", "program": "VASP 6.6.1, with our DFT code for the band edges and the permittivity, and pydefect 0.10.1 for the correction", "known_error": "Twenty-four acceptors' levels were 0.26 eV from measured ones on average, and mostly too deep; formation energies were 0.5 eV off for Schottky and Frenkel pairs, nearly all in halides, and a like calculation of neutral oxygen vacancies was 0.8 eV off."}, "notes": ["The remaining notes are on the crystal's structure and ground state.", "The gap in r²SCAN is typically 20 to 30% too narrow, by our tests."], "caution": "Some of these results are doubtful; see the notes after them.", "values": {"host_band_gap_eV": 2.54, "stable_charges": [1, -1], "transition_levels": [{"charges": "+1/-1", "above_valence_band_eV": 0.85, "below_conduction_band_eV": 1.69}], "formation_energy_with_fermi_level_at_valence_band_top_eV": {"+1": 0.24, "-1": 1.94}, "formation_energy_with_fermi_level_in_mid_gap_eV": 0.67, "growth_for_these_energies": {"favours_the_defect": "most", "chemical_potentials_from_elements_at_0_K_eV": {"Ge": 0.0, "P": -0.07}, "in_equilibrium_with": ["elemental Ge", "solid SrP₇ (structure by analogy)", "solid SrP₃ from the Materials Project"]}}, "structure": {"cell": {"a": 6.386, "b": 12.804, "c": 11.782, "beta": 122.72}, "sites": [["Sr", "2a", 0, 0, 0], ["Sr", "4e", 0.1954, 0.1578, 0.3872], ["P", "4e", 0.0273, 0.1472, 0.6461], ["P", "4e", 0.2454, 0.2273, 0.1376], ["P", "4e", 0.2526, 0.0021, 0.684], ["P", "4e", 0.2792, 0.0822, 0.859], ["P", "4e", 0.3796, 0.7079, 0.7287], ["P", "4e", 0.3888, 0.6758, 0.5485], ["P", "4e", 0.4266, 0.5516, 0.8186]], "relaxed_in": "r²SCAN", "starting_structure": "a calculated one from the Materials Project"}, "ground_state": {"method": "r²SCAN", "program": "our DFT code", "energy_above_hull_meV_per_atom": 3, "magnetic_order": "none"}, "notes_on_the_results": {"notes": ["Charges from +1 to −1 were calculated, in a supercell of 68 atoms whose images lie 11.8 Å apart. There, at one mean-value k-point, away from Γ, VASP relaxed ten defect structures with PBEsol, and then, with r²SCAN, the best at each charge that the defect held. A relaxation stops, often at its first step in the second functional, once it is predicted to gain under 4 meV more in the first or 8 meV in the second, and that gain is counted. One that runs out of steps may have up to 50 meV left. The size correction (after Kumagai and Oba) uses a static permittivity of 12.0 to 15.0 by axis. Of three sites it is on the one that is lowest at a charge of −1, by 0.02 and 0.56 eV in PBEsol. Its other charges were started only there, and on another site its levels may differ. Of the seven sites that P has, only three were calculated.", "Aligned by the mean electrostatic potential, HSE06's valence-band top lies 0.29 eV below r²SCAN's, and its conduction-band bottom 0.16 eV above r²SCAN's, whose gap is 2.10 eV with the supercell's settings. Unless it is said below, a deep level stays put while those edges move, so its depth changes by that edge's shift.", "The level (+1/−1) takes more than one electron at once (negative U), and there the charge 0 lies 0.24 eV higher with its hole self-trapped (and its self-interaction taken out).", "At a charge of −1, it has 3 P at 2.38 to 2.41 Å, where P had 3 P at 2.20 Å, and lies 0.3 Å off the site. At a charge of +1, it has 3 P at 2.32 to 2.47 Å, where P had 3 P at 2.20 Å, and lies 0.7 Å off the site, and one P atom has moved 0.7 Å off its site.", "These energies put the crystal 3 meV per atom above its competing phases of other formulas, which is within the functional's error, so it is taken as level with them, which narrows the chemical potentials' range or fixes them.", "The following capture's numbers are only for information, and aren't settled, since one of its two states is never stable. At a charge of 0 the defect can capture an electron from the conduction-band bottom, which frees 1.93 eV. The atoms then move, by 4.6 amu^½ Å in mass-weighted distance, and give 0.64 eV to phonons, so the emission peaks at 1.28 eV. Of that relaxation, 0.10 eV is the correction for the cell's size, mostly for the ions' polarisation beyond it. The motion and its forces are only those within the cell. By the forces that set off that motion, the phonons' mean energy is 26 meV, and so the Huang–Rhys factor is 24. That makes the band 0.31 eV wide at half its height in the cold, and 0.45 eV at 300 K. The two states' parabolas cross 0.64 eV up, which is the classical barrier to capture without light. Any error in HSE06's gap passes into these energies. This capture is at the level (0/−1), 0.61 eV above the valence-band top and 1.93 eV below the conduction-band bottom. That isn't among the levels above, since the state at a charge of 0 misses being stable by 0.24 eV where it comes nearest. In that state the hole traps itself. It is shared by two P, which close from 3.49 to 3.02 Å and hold 32% and 25% of its orbital.", "With the Fermi level at the valence-band top, the formation energy is 1.33 eV at a charge of 0. By these runs that charge is never stable.", "With the Fermi level less than 0.60 eV below the conduction-band bottom its energy is below zero, so it would form until it had pushed the Fermi level back.", "Only the nearest neighbours are listed, so longer bonds may be left out. HSE06 often makes so wide a gap too narrow, by a few tenths of an eV or, in the widest, by over 2 eV, so levels may lie further from one edge or both than is given, and one just inside the true gap may be missed. The edges' error also passes into the formation energies of charged states, and of those with a shallow or localised carrier."]}, "run_times": {"this_property": ["Our DFT code, r²SCAN single point (34 atoms, 12 k-points): 18 s on 4 vCPUs (AMD EPYC).", "Our DFT code, HSE06 single point with band energies (34 atoms, 12 k-points, bands at 6 k-points): 5.8 min on 32 vCPUs (AMD EPYC).", "Our DFT code, r²SCAN single point with band energies (34 atoms, 45 k-points, bands at 4 k-points): 15 s on 16 vCPUs (AMD EPYC).", "Our DFT code, r²SCAN DFPT Γ-point phonons, permittivity and Born charges with their ground state (34 atoms, 24 k-points, further k-points of its own for the field's response): 5.3 min on 16 vCPUs (Intel Xeon).", "pydefect, finite-size charge corrections, 24 runs: 2 to 4 s each on 4 vCPUs (AMD EPYC), summing to 63 s.", "Its runs, timed or not, include those on the perfect crystal, and any on an element, but not those behind its hull of competing phases."]}}